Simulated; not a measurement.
{"formula": "CoNiAs", "space_group": "P4/nmm", "property": "electric field gradients and quadrupole couplings", "method": {"name": "r²SCAN", "program": "our DFT code", "known_error": "In our tests on 74 crystals, none a known magnet or with a U, 83 quadrupole couplings lay typically 10% from the measured ones, but small ones can be far off, and in four salts with nearly degenerate d orbitals Fe's Mössbauer splittings were mostly 1.6 to 3 times too large."}, "notes": ["The gradients are for atoms at rest. Vzz is the tensor's principal value of largest size. A coupling is the size of eQVzz/h, for the isotope's tabulated quadrupole moment Q (Stone, IAEA, INDC(NDS)-0833, 2021).", "The gradient at Ni is less sure than the known error says. In our repeats of gradients over 0.3 × 10²¹ V/m² that passed our other checks, our DFT code's and VASP's sizes differed by over a quarter at 17 of 48 sites of Ni and 12 of 44 of Ir, against 4% of all others.", "The gradients are those of the magnetic state, whose order, uneven filling of the orbitals or slight distortion can give a site a gradient or an asymmetry that the structure's symmetry forbids. Where it makes a site's atoms differ, the largest is given. An NQR line leaves out the hyperfine field of that order, which would split it.", "The remaining notes are on the crystal's structure and ground state.", "r²SCAN puts the magnetic metals Cr, Fe and Co too low in energy beside many of their compounds, so one that has been made can seem unstable, most of all where that element is among its competing phases.", "r²SCAN can give a metal moments that are too large, or that the real one lacks, and can choose the wrong order."], "caution": "Some of these results are doubtful; see the notes after them.", "values": {"sites": {"Co": {"Vzz_1e21_V_per_m2": -2.46, "asymmetry": 0.43, "isotope": "59Co", "quadrupole_coupling_size_MHz": 24.9, "highest_NQR_line_MHz": 5.24}, "Ni": {"Vzz_1e21_V_per_m2": -1.95, "asymmetry": 0.75, "isotope": "61Ni", "quadrupole_coupling_size_MHz": 7.64, "highest_NQR_line_MHz": 4.16}, "As": {"Vzz_1e21_V_per_m2": -5.69, "asymmetry": 0.22, "Vzz_axis": "along c (towards a neighbouring Co)", "isotope": "75As", "quadrupole_coupling_size_MHz": 42.8, "highest_NQR_line_MHz": 21.6}}}, "structure": {"origin_choice": 2, "cell": {"a": 3.526, "c": 5.923}, "sites": [["Co", "2c", 0.25, 0.25, 0.3544], ["Ni", "2a", 0.75, 0.25, 0], ["As", "2c", 0.25, 0.25, 0.7356]], "relaxed_in": "r²SCAN", "starting_structure": "a calculated one from the Alexandria database"}, "ground_state": {"method": "r²SCAN", "program": "our DFT code", "energy_above_hull_meV_per_atom": 102, "magnetic_order": "antiferromagnetic"}, "notes_on_the_results": {"notes": ["By Löwdin's projections, As's p orbital along the axis of Vzz holds 1.33 electrons, and the two across it 1.29 each on average. These counts move charge from anions to cations, so they compare only between sites with like neighbours, and to about 0.03 electron. In our tests an imbalance of under 0.2 electron followed the gradient poorly.", "At Co and Ni, a coarser mesh of k-points may change the gradient by up to a quarter, or by 0.04 × 10²¹ V/m² where it is small.", "The remaining notes are on the crystal's structure and ground state.", "Another structure of this formula, one from OQMD in space group P4/nmm too but with its atoms arranged differently, lies 30 meV per atom below the crystal.", "In its magnetic order, a distortion strains the crystal by up to 0.3%, which is averaged out in the structure that is given."]}, "run_times": {"this_property": ["Our DFT code, r²SCAN single point with electric field gradients, 2 runs (12 atoms, spin-polarised): 33 s (588 k-points) and 47 s (1,296 k-points) on 16 vCPUs (Intel Xeon).", "Our DFT code, r²SCAN single point (12 atoms, 588 k-points, spin-polarised): 30 s on 16 vCPUs (Intel Xeon).", "Together these used 29 vCPU-minutes."]}}